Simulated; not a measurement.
{"series": "Core levels after adsorption of HfCp2Cl2 on Ru(0001)", "what_changes": "how the surface is ended", "about": "These values are gathered from the members' own records, and the series may have further members that aren't given here. A pair of members is compared in the methods that have both. The methods disagree on it if two put it in opposite orders, each by more than any stated margin, and it's otherwise too close to tell if one is within that margin. Signs are counted likewise. A percentage is null where the mean size is within the margin. Agreement between methods doesn't show that they're right.", "quantities": [{"quantity": "Hf 4f7/2 binding energy from the Fermi level, in eV", "methods_and_checks": ["Plane-wave PAW DFT in VASP 6.6.1, as the difference of total energies with and without a core hole, corrected on a surface for the hole's periodic images. Each functional takes the same structure, which r²SCAN+rVV10 in our DFT code relaxed, mostly from a learned potential's proposal. Each element's binding energies are tied to one measured line, so the functionals' agreement on their size shows little, and it's their changes between members that test them. The runs have a frozen core, and on our test molecules r²SCAN's 2p shifts of Al, Si, P and S were on average 6 to 7% larger than all-electron PySCF's, by up to 0.6 eV, and some metals' were off by as large a share or more. A small shift whose initial- and final-state parts nearly cancel can be off by a larger one. A member with unlike atoms of an element gives the sort that its note names. Unless the quantity names an element, that atom can be of another element from one member to the next, as the one that binds comes first. Outside metals each face has its own zero, its vacuum level, so a change of binding energy between faces includes that of their potentials, and spectra wouldn't show it as it stands. Members can differ in their site and coverage, and their own records have the known errors."], "members": [{"member": "bare Ru(0001)", "note": "4f7/2 of Hf in HfCp2Cl2, bonded to H, 6 C and 2 Cl, and to 3 Ru of the surface; its own record has a doubt; its sort is unchecked against measurements", "r²SCAN": 15.52, "RPBE": 15.4, "PBEsol": 15.32}, {"member": "Ru(0001), with a quarter layer of O in hcp hollows (2×2)", "note": "4f7/2 of Hf in HfCp2Cl2, bonded to 10 C and 2 Cl, and to O of the surface; its sort is unchecked against measurements", "r²SCAN": 16.52, "RPBE": 16.33, "PBEsol": 16.19}], "agreement": {"margin": 0.1, "all methods": {"on_each_member's_sign": {"agree": 2, "disagree": 0}, "on_each_pair's_order": {"agree": 1, "disagree": 0}}, "RPBE against r²SCAN": {"on_each_member's_sign": {"agree": 2, "disagree": 0}, "on_each_pair's_order": {"agree": 1, "disagree": 0}, "mean_difference": -0.155, "mean_absolute_difference_as_percent_of_the_mean_size": 1.0, "mean_absolute_difference_in_changes_between_members_as_percent_of_their_mean_size": 7.0}, "PBEsol against r²SCAN": {"on_each_member's_sign": {"agree": 2, "disagree": 0}, "on_each_pair's_order": {"agree": 1, "disagree": 0}, "mean_difference": -0.265, "mean_absolute_difference_as_percent_of_the_mean_size": 1.7, "mean_absolute_difference_in_changes_between_members_as_percent_of_their_mean_size": 13.0}}}, {"quantity": "shift from free HfCp2Cl2's Hf bonded to 2 Cl and 10 C, in eV", "methods_and_checks": ["Plane-wave PAW DFT in VASP 6.6.1, as the difference of total energies with and without a core hole, corrected on a surface for the hole's periodic images. Each functional takes the same structure, which r²SCAN+rVV10 in our DFT code relaxed, mostly from a learned potential's proposal. Each element's binding energies are tied to one measured line, so the functionals' agreement on their size shows little, and it's their changes between members that test them. The runs have a frozen core, and on our test molecules r²SCAN's 2p shifts of Al, Si, P and S were on average 6 to 7% larger than all-electron PySCF's, by up to 0.6 eV, and some metals' were off by as large a share or more. A small shift whose initial- and final-state parts nearly cancel can be off by a larger one. A member with unlike atoms of an element gives the sort that its note names. Unless the quantity names an element, that atom can be of another element from one member to the next, as the one that binds comes first. Outside metals each face has its own zero, its vacuum level, so a change of binding energy between faces includes that of their potentials, and spectra wouldn't show it as it stands. Members can differ in their site and coverage, and their own records have the known errors."], "members": [{"member": "bare Ru(0001)", "note": "4f7/2 of Hf in HfCp2Cl2, bonded to H, 6 C and 2 Cl, and to 3 Ru of the surface; counted from free HfCp2Cl2's Hf bonded to 2 Cl and 10 C; its own record has a doubt; its sort is unchecked against measurements", "r²SCAN": -1.65, "RPBE": -1.67, "PBEsol": -1.46}, {"member": "Ru(0001), with a quarter layer of O in hcp hollows (2×2)", "note": "4f7/2 of Hf in HfCp2Cl2, bonded to 10 C and 2 Cl, and to O of the surface; counted from free HfCp2Cl2's Hf bonded to 2 Cl and 10 C; its sort is unchecked against measurements", "r²SCAN": -0.48, "RPBE": -0.59, "PBEsol": -0.46}], "agreement": {"margin": 0.1, "all methods": {"on_each_member's_sign": {"agree": 2, "disagree": 0}, "on_each_pair's_order": {"agree": 1, "disagree": 0}}, "RPBE against r²SCAN": {"on_each_member's_sign": {"agree": 2, "disagree": 0}, "on_each_pair's_order": {"agree": 1, "disagree": 0}, "mean_difference": -0.065, "mean_absolute_difference_as_percent_of_the_mean_size": 6.1, "mean_absolute_difference_in_changes_between_members_as_percent_of_their_mean_size": 7.7}, "PBEsol against r²SCAN": {"on_each_member's_sign": {"agree": 2, "disagree": 0}, "on_each_pair's_order": {"agree": 1, "disagree": 0}, "mean_difference": 0.105, "mean_absolute_difference_as_percent_of_the_mean_size": 9.9, "mean_absolute_difference_in_changes_between_members_as_percent_of_their_mean_size": 14.5}}}, {"quantity": "Cl 2p3/2 binding energy from the Fermi level, in eV", "methods_and_checks": ["Plane-wave PAW DFT in VASP 6.6.1, as the difference of total energies with and without a core hole, corrected on a surface for the hole's periodic images. Each functional takes the same structure, which r²SCAN+rVV10 in our DFT code relaxed, mostly from a learned potential's proposal. Each element's binding energies are tied to one measured line, so the functionals' agreement on their size shows little, and it's their changes between members that test them. The runs have a frozen core, and on our test molecules r²SCAN's 2p shifts of Al, Si, P and S were on average 6 to 7% larger than all-electron PySCF's, by up to 0.6 eV, and some metals' were off by as large a share or more. A small shift whose initial- and final-state parts nearly cancel can be off by a larger one. A member with unlike atoms of an element gives the sort that its note names. Unless the quantity names an element, that atom can be of another element from one member to the next, as the one that binds comes first. Outside metals each face has its own zero, its vacuum level, so a change of binding energy between faces includes that of their potentials, and spectra wouldn't show it as it stands. Members can differ in their site and coverage, and their own records have the known errors."], "members": [{"member": "bare Ru(0001)", "note": "2p3/2 of Cl in HfCp2Cl2, bonded to Hf, and to Ru of the surface; its own record has a doubt; its sort is unchecked against measurements", "r²SCAN": 198.76, "RPBE": 198.79, "PBEsol": 198.83}, {"member": "Ru(0001), with a quarter layer of O in hcp hollows (2×2)", "note": "2p3/2 of Cl in HfCp2Cl2, bonded to Hf, and to Ru of the surface; its sort is unchecked against measurements", "r²SCAN": 198.37, "RPBE": 198.43, "PBEsol": 198.45}], "agreement": {"margin": 0.1, "all methods": {"on_each_member's_sign": {"agree": 2, "disagree": 0}, "on_each_pair's_order": {"agree": 1, "disagree": 0}}, "RPBE against r²SCAN": {"on_each_member's_sign": {"agree": 2, "disagree": 0}, "on_each_pair's_order": {"agree": 1, "disagree": 0}, "mean_difference": 0.045, "mean_absolute_difference_as_percent_of_the_mean_size": 0.0, "mean_absolute_difference_in_changes_between_members_as_percent_of_their_mean_size": 7.7}, "PBEsol against r²SCAN": {"on_each_member's_sign": {"agree": 2, "disagree": 0}, "on_each_pair's_order": {"agree": 1, "disagree": 0}, "mean_difference": 0.075, "mean_absolute_difference_as_percent_of_the_mean_size": 0.0, "mean_absolute_difference_in_changes_between_members_as_percent_of_their_mean_size": 2.6}}}, {"quantity": "shift from free HfCp2Cl2's Cl bonded to Hf, in eV", "methods_and_checks": ["Plane-wave PAW DFT in VASP 6.6.1, as the difference of total energies with and without a core hole, corrected on a surface for the hole's periodic images. Each functional takes the same structure, which r²SCAN+rVV10 in our DFT code relaxed, mostly from a learned potential's proposal. Each element's binding energies are tied to one measured line, so the functionals' agreement on their size shows little, and it's their changes between members that test them. The runs have a frozen core, and on our test molecules r²SCAN's 2p shifts of Al, Si, P and S were on average 6 to 7% larger than all-electron PySCF's, by up to 0.6 eV, and some metals' were off by as large a share or more. A small shift whose initial- and final-state parts nearly cancel can be off by a larger one. A member with unlike atoms of an element gives the sort that its note names. Unless the quantity names an element, that atom can be of another element from one member to the next, as the one that binds comes first. Outside metals each face has its own zero, its vacuum level, so a change of binding energy between faces includes that of their potentials, and spectra wouldn't show it as it stands. Members can differ in their site and coverage, and their own records have the known errors."], "members": [{"member": "bare Ru(0001)", "note": "2p3/2 of Cl in HfCp2Cl2, bonded to Hf, and to Ru of the surface; counted from free HfCp2Cl2's Cl bonded to Hf; its own record has a doubt; its sort is unchecked against measurements", "r²SCAN": -0.38, "RPBE": -0.48, "PBEsol": -0.27}, {"member": "Ru(0001), with a quarter layer of O in hcp hollows (2×2)", "note": "2p3/2 of Cl in HfCp2Cl2, bonded to Hf, and to Ru of the surface; counted from free HfCp2Cl2's Cl bonded to Hf; its sort is unchecked against measurements", "r²SCAN": -0.61, "RPBE": -0.69, "PBEsol": -0.52}], "agreement": {"margin": 0.1, "all methods": {"on_each_member's_sign": {"agree": 2, "disagree": 0}, "on_each_pair's_order": {"agree": 1, "disagree": 0}}, "RPBE against r²SCAN": {"on_each_member's_sign": {"agree": 2, "disagree": 0}, "on_each_pair's_order": {"agree": 1, "disagree": 0}, "mean_difference": -0.09, "mean_absolute_difference_as_percent_of_the_mean_size": 18.2, "mean_absolute_difference_in_changes_between_members_as_percent_of_their_mean_size": 8.7}, "PBEsol against r²SCAN": {"on_each_member's_sign": {"agree": 2, "disagree": 0}, "on_each_pair's_order": {"agree": 1, "disagree": 0}, "mean_difference": 0.1, "mean_absolute_difference_as_percent_of_the_mean_size": 20.2, "mean_absolute_difference_in_changes_between_members_as_percent_of_their_mean_size": 8.7}}}, {"quantity": "C 1s binding energy from the Fermi level, in eV", "methods_and_checks": ["Plane-wave PAW DFT in VASP 6.6.1, as the difference of total energies with and without a core hole, corrected on a surface for the hole's periodic images. Each functional takes the same structure, which r²SCAN+rVV10 in our DFT code relaxed, mostly from a learned potential's proposal. Each element's binding energies are tied to one measured line, so the functionals' agreement on their size shows little, and it's their changes between members that test them. The runs have a frozen core, and on our test molecules r²SCAN's 2p shifts of Al, Si, P and S were on average 6 to 7% larger than all-electron PySCF's, by up to 0.6 eV, and some metals' were off by as large a share or more. A small shift whose initial- and final-state parts nearly cancel can be off by a larger one. A member with unlike atoms of an element gives the sort that its note names. Unless the quantity names an element, that atom can be of another element from one member to the next, as the one that binds comes first. Outside metals each face has its own zero, its vacuum level, so a change of binding energy between faces includes that of their potentials, and spectra wouldn't show it as it stands. Members can differ in their site and coverage, and their own records have the known errors."], "members": [{"member": "bare Ru(0001)", "note": "1s of C in HfCp2Cl2, bonded to H and 2 C, and to Ru of the surface; its own record has a doubt; its sort is unchecked against measurements", "r²SCAN": 284.18, "RPBE": 284.19, "PBEsol": 284.28}, {"member": "Ru(0001), with a quarter layer of O in hcp hollows (2×2)", "note": "1s of C in HfCp2Cl2, bonded to H, 2 C and Hf; its sort is unchecked against measurements", "r²SCAN": 284.4, "RPBE": 284.38, "PBEsol": 284.38}], "agreement": {"margin": 0.1, "all methods": {"on_each_member's_sign": {"agree": 2, "disagree": 0}, "on_each_pair's_order": {"agree": 0, "disagree": 0, "too_close_to_tell": 1}}, "RPBE against r²SCAN": {"on_each_member's_sign": {"agree": 2, "disagree": 0}, "on_each_pair's_order": {"agree": 1, "disagree": 0}, "mean_difference": -0.005, "mean_absolute_difference_as_percent_of_the_mean_size": 0.0, "mean_absolute_difference_in_changes_between_members_as_percent_of_their_mean_size": 13.6}, "PBEsol against r²SCAN": {"on_each_member's_sign": {"agree": 2, "disagree": 0}, "on_each_pair's_order": {"agree": 0, "disagree": 0, "too_close_to_tell": 1}, "mean_difference": 0.04, "mean_absolute_difference_as_percent_of_the_mean_size": 0.0, "mean_absolute_difference_in_changes_between_members_as_percent_of_their_mean_size": 54.5}}}, {"quantity": "shift from free HfCp2Cl2's C bonded to H, 2 C and Hf, in eV", "methods_and_checks": ["Plane-wave PAW DFT in VASP 6.6.1, as the difference of total energies with and without a core hole, corrected on a surface for the hole's periodic images. Each functional takes the same structure, which r²SCAN+rVV10 in our DFT code relaxed, mostly from a learned potential's proposal. Each element's binding energies are tied to one measured line, so the functionals' agreement on their size shows little, and it's their changes between members that test them. The runs have a frozen core, and on our test molecules r²SCAN's 2p shifts of Al, Si, P and S were on average 6 to 7% larger than all-electron PySCF's, by up to 0.6 eV, and some metals' were off by as large a share or more. A small shift whose initial- and final-state parts nearly cancel can be off by a larger one. A member with unlike atoms of an element gives the sort that its note names. Unless the quantity names an element, that atom can be of another element from one member to the next, as the one that binds comes first. Outside metals each face has its own zero, its vacuum level, so a change of binding energy between faces includes that of their potentials, and spectra wouldn't show it as it stands. Members can differ in their site and coverage, and their own records have the known errors."], "members": [{"member": "bare Ru(0001)", "note": "1s of C in HfCp2Cl2, bonded to H and 2 C, and to Ru of the surface; counted from free HfCp2Cl2's C bonded to H, 2 C and Hf; its own record has a doubt; its sort is unchecked against measurements", "r²SCAN": -1.31, "RPBE": -1.37, "PBEsol": -1.16}, {"member": "Ru(0001), with a quarter layer of O in hcp hollows (2×2)", "note": "1s of C in HfCp2Cl2, bonded to H, 2 C and Hf; counted from free HfCp2Cl2's C bonded to H, 2 C and Hf; its sort is unchecked against measurements", "r²SCAN": -0.93, "RPBE": -1.03, "PBEsol": -0.93}], "agreement": {"margin": 0.1, "all methods": {"on_each_member's_sign": {"agree": 2, "disagree": 0}, "on_each_pair's_order": {"agree": 1, "disagree": 0}}, "RPBE against r²SCAN": {"on_each_member's_sign": {"agree": 2, "disagree": 0}, "on_each_pair's_order": {"agree": 1, "disagree": 0}, "mean_difference": -0.08, "mean_absolute_difference_as_percent_of_the_mean_size": 7.1, "mean_absolute_difference_in_changes_between_members_as_percent_of_their_mean_size": 10.5}, "PBEsol against r²SCAN": {"on_each_member's_sign": {"agree": 2, "disagree": 0}, "on_each_pair's_order": {"agree": 1, "disagree": 0}, "mean_difference": 0.075, "mean_absolute_difference_as_percent_of_the_mean_size": 6.7, "mean_absolute_difference_in_changes_between_members_as_percent_of_their_mean_size": 39.5}}}, {"quantity": "shift from the substrate's own line, of a surface atom that the species has changed, in eV", "methods_and_checks": ["Plane-wave PAW DFT in VASP 6.6.1, as the difference of total energies with and without a core hole, corrected on a surface for the hole's periodic images. Each functional takes the same structure, which r²SCAN+rVV10 in our DFT code relaxed, mostly from a learned potential's proposal. Each element's binding energies are tied to one measured line, so the functionals' agreement on their size shows little, and it's their changes between members that test them. The runs have a frozen core, and on our test molecules r²SCAN's 2p shifts of Al, Si, P and S were on average 6 to 7% larger than all-electron PySCF's, by up to 0.6 eV, and some metals' were off by as large a share or more. A small shift whose initial- and final-state parts nearly cancel can be off by a larger one. A member with unlike atoms of an element gives the sort that its note names. Unless the quantity names an element, that atom can be of another element from one member to the next, as the one that binds comes first. Outside metals each face has its own zero, its vacuum level, so a change of binding energy between faces includes that of their potentials, and spectra wouldn't show it as it stands. Members can differ in their site and coverage, and their own records have the known errors."], "members": [{"member": "bare Ru(0001)", "note": "3d5/2 of surface Ru bonded to 9 Ru, and to 2 C of the species; its own record has a doubt; its sort is unchecked against measurements", "r²SCAN": -0.28, "RPBE": -0.25, "PBEsol": -0.25}, {"member": "Ru(0001), with a quarter layer of O in hcp hollows (2×2)", "note": "3d5/2 of surface Ru bonded to 9 Ru, and to Cl of the species; its sort is unchecked against measurements", "r²SCAN": -0.33, "RPBE": -0.3, "PBEsol": -0.28}], "agreement": {"margin": 0.1, "all methods": {"on_each_member's_sign": {"agree": 2, "disagree": 0}, "on_each_pair's_order": {"agree": 0, "disagree": 0, "too_close_to_tell": 1}}, "RPBE against r²SCAN": {"on_each_member's_sign": {"agree": 2, "disagree": 0}, "on_each_pair's_order": {"agree": 0, "disagree": 0, "too_close_to_tell": 1}, "mean_difference": 0.03, "mean_absolute_difference_as_percent_of_the_mean_size": 9.8, "mean_absolute_difference_in_changes_between_members_as_percent_of_their_mean_size": null}, "PBEsol against r²SCAN": {"on_each_member's_sign": {"agree": 2, "disagree": 0}, "on_each_pair's_order": {"agree": 0, "disagree": 0, "too_close_to_tell": 1}, "mean_difference": 0.04, "mean_absolute_difference_as_percent_of_the_mean_size": 13.1, "mean_absolute_difference_in_changes_between_members_as_percent_of_their_mean_size": null}}}]}